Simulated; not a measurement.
{"formula": "Pb2ZrTiO6", "space_group": "R3m", "property": "a dopant's or impurity's charge states, levels and formation energy", "of": {"defect": "Pt on Zr's site"}, "series": ["Guests on Zr's site in Pb2ZrTiO6 (R3m)", "Pt on Zr's site in different crystals"], "results": {"r²SCAN": {"method": {"name": "r²SCAN supercell at one k-point, searched from several starting structures in PBEsol, corrected for its size, and set against HSE06's band edges, with the energies of the states that are stable or nearly so from a larger supercell of 130 atoms", "program": "VASP 6.6.1 for the supercells and the alignment of the band edges, and our DFT code for the host's permittivities, gap in HSE06 and competing phases, with our own scripts for the search, the relaxations and the size correction", "known_error": "As it's run here, against 33 measured levels of 4d and 5d metals on a site (21 in Si or Ge), this method was 0.18 eV off on average, or 14% of the gap (35% at worst), and mostly too high, where guessing mid-gap is 26% off. Any that it didn't find in the gap (5) count as at its edge. That passed our mark. The tests of the method as it's run here weren't blind: the calculation, and our rules for which values count, were refined after results on those cases had been seen, though nothing was fitted to them. Localised holes have come out as much as 0.8 eV too deep, which for Zn in Ga₂O₃ was 108% of the measured depth. Formation energies were checked only for 8 interstitial 3d metals in Si, and were 0.43 eV (16%) from measured ones on average, and mostly too low.", "formation_energies": "They are VASP's, all lowered by 0.18 eV, which is our DFT code's difference from it on single points at a charge of 0, each with its own elements. That is because VASP's PAW files here are lighter."}, "values": {"host_band_gap_in_HSE06_eV": 3.88, "stable_charges": [3, 2, 1, 0, -4], "further_charges_may_be_stable": true, "transition_levels": [{"charges": "+3/+2", "above_valence_band_eV": 0.43, "below_conduction_band_eV": 3.45}, {"charges": "+2/+1", "above_valence_band_eV": null, "below_conduction_band_eV": null}, {"charges": "+1/0", "rests_on": "the carrier's orbital in the distorted cell without it, which avoids self-interaction", "above_valence_band_eV": 0.71, "below_conduction_band_eV": 3.17, "kind": "hole localised at the defect"}, {"charges": "0/-4", "above_valence_band_eV": 2.25, "below_conduction_band_eV": 1.63}], "formation_energy_with_fermi_level_at_valence_band_top_eV": {"+3": -1.16, "+2": -0.73, "+1": -0.29, "0": 0.42, "-1": 3.05, "-2": 5.49, "-3": 7.43, "-4": 9.4}, "formation_energy_with_fermi_level_in_mid_gap_eV": 0.42, "growth_for_these_energies": {"favours_the_defect": "most", "chemical_potentials_from_elements_at_0_K_eV": {"Pt": -0.12, "Zr": -9.04}, "in_equilibrium_with": ["the phases into which the crystal would decompose, in its place", "O₂ gas at 1000 K and 1 bar", "solid PbPt₂O₄ from the Materials Project", "solid PbO from the Materials Project", "solid ZrO₂ from the Materials Project"]}, "unpaired_electrons": {"+3": 3, "+2": 2, "+1": 1, "0": 0, "-4": 0}, "capture_of_a_carrier": {"charge_before": -4, "captures": "hole", "zero_phonon_line_eV": 1.97, "relaxation_energy_eV": 0.8, "mean_phonon_energy_meV": 31, "huang_rhys_factor": null, "classical_barrier_to_nonradiative_capture_eV": 0.43, "emission_peak_if_radiative_eV": 1.17, "emission_width_at_300_K_eV": 0.51}}, "bader_charges": {"method": "Bader's partition of r²SCAN's density in our DFT code, on VASP's structures and spins, in units of e. They are usually much smaller than formal charges.", "by_the_cell's_charge": {"+5": {"guest": 1.91, "atom_that_it_replaces": 2.64, "nearest_neighbours": [{"element": "O", "count": 6, "mean_charge": -1.01, "in_the_perfect_crystal": -1.3}]}, "+3": {"guest": 1.96, "atom_that_it_replaces": 2.64, "nearest_neighbours": [{"element": "O", "count": 6, "mean_charge": -1.02, "in_the_perfect_crystal": -1.3}]}, "+2": {"guest": 1.88, "atom_that_it_replaces": 2.64, "nearest_neighbours": [{"element": "O", "count": 6, "mean_charge": -1.06, "in_the_perfect_crystal": -1.3}]}, "0": {"guest": 1.62, "atom_that_it_replaces": 2.64, "nearest_neighbours": [{"element": "O", "count": 6, "mean_charge": -1.15, "in_the_perfect_crystal": -1.3}]}, "−4": {"guest": 0.08, "atom_that_it_replaces": 2.64, "nearest_neighbours": [{"element": "O", "count": 2, "mean_charge": -1.17, "in_the_perfect_crystal": -1.31}]}}}, "second_code": {"method": "Our DFT code repeated the stable states in r²SCAN as single points on VASP's structures and spins, with its own PAW files and its own energies of the elements. It then searched each for a lower electronic state, with the spin free and the atoms held. The structures, the band edges, any change in a larger supercell and any hydrogen-like estimate are taken from the first calculation, so those aren't checked. For a localised carrier only the closed shell at its structure was repeated, since its energy is taken from that.", "levels_above_valence_band": {"(+3/+2)": {"VASP_eV": 0.43, "dft_eV": 0.44, "difference_as_percent_of_the_gap": 0.4}, "(+1/0)": {"VASP_eV": 0.71, "dft_eV": 0.72, "difference_as_percent_of_the_gap": 0.3}, "(0/−4)": {"VASP_eV": 2.25, "dft_eV": 2.26, "difference_as_percent_of_the_gap": 0.4}}, "formation_energy_from_the_elements_in_mid_gap": {"VASP_eV": 9.53, "dft_eV": 9.35, "difference_as_percent": -1.9}, "search_by_charge": {"+5": "It found no state more than 0.05 eV lower.", "+3": "It found no state more than 0.05 eV lower.", "+2": "It found no state more than 0.05 eV lower.", "0": "It found no state more than 0.05 eV lower.", "−4": "It found no state more than 0.05 eV lower."}}, "g0w0": {"method": "Our DFT code ran G₀W₀ from r²SCAN, without spin–orbit coupling, on the host's own cell, with a k-mesh of 4×4×4, and on the defect's closed shells, with the supercell's 60 sites and one k-point. A closed shell's quasiparticle gives the level with the atoms held, and our own code corrects that for the cell's size, taking its charge as a point. VASP's energy of the relaxation that follows is added where an electron leaves, and subtracted where one arrives. A level that takes several electrons at once is the mean of its steps. These levels weren't converged in the cell's size or checked against measurements, and a d or f level can depend strongly on the functional from which G₀W₀ starts.", "host's_gap_eV": 4.11, "levels": {"(0/−4)": {"r²SCAN's_level_as_percent_of_HSE06's_gap": 58, "G₀W₀'s_level_above_its_valence_band_eV": 2.41, "as_percent_of_its_gap": 59, "steps": [{"from_charge": 0, "to_charge": -1, "G₀W₀'s_level_with_the_atoms_held_eV": 4.01, "r²SCAN's_relaxation_energy_eV": 1.05, "change_in_a_larger_supercell_eV": 0.03}, {"from_charge": -2, "to_charge": -1, "G₀W₀'s_level_with_the_atoms_held_eV": 0.76, "r²SCAN's_relaxation_energy_eV": 1.53, "change_in_a_larger_supercell_eV": 0.13}, {"from_charge": -2, "to_charge": -3, "G₀W₀'s_level_with_the_atoms_held_eV": 3.96, "r²SCAN's_relaxation_energy_eV": 1.5, "change_in_a_larger_supercell_eV": -0.21}, {"from_charge": -4, "to_charge": -3, "G₀W₀'s_level_with_the_atoms_held_eV": 1.21, "r²SCAN's_relaxation_energy_eV": 0.8, "change_in_a_larger_supercell_eV": -0.03}]}}}}, "HSE06": {"method": {"name": "HSE06 supercell at one k-point, with the atoms relaxed from where r²SCAN left them after a search in PBEsol, and corrected for its size, with r²SCAN's changes of energy in a larger supercell of 130 atoms", "program": "Our DFT code, after the semilocal runs in VASP 6.6.1, with our own scripts for the search, the relaxations and the size correction", "known_error": "As it's run here, against 33 measured levels of 4d and 5d metals on a site (21 in Si or Ge), this method was 0.12 eV off on average, or 10% of the gap (32% at worst), and mostly too high, where guessing mid-gap is 26% off. Any that it didn't find in the gap (6) count as at its edge. That passed our mark. The tests of the method as it's run here weren't blind: the calculation, and our rules for which values count, were refined after results on those cases had been seen, though nothing was fitted to them. It usually binds a localised hole less deeply than the study in r²SCAN does."}, "values": {"stable_charges": null, "transition_levels": null}}, "DD-RSH-CAM": {"method": {"name": "DD-RSH-CAM supercell at one k-point, with the atoms relaxed from where r²SCAN left them after a search in PBEsol, and corrected for its size, with r²SCAN's changes of energy in a larger supercell of 130 atoms", "program": "Our DFT code, after the semilocal runs in VASP 6.6.1, with our own scripts for the search, the relaxations and the size correction", "known_error": "As it's run here, against 31 measured levels of 4d and 5d metals on a site (21 in Si or Ge), this method was 0.17 eV off on average, or 13% of the gap (32% at worst), and mostly too high, where guessing mid-gap is 25% off. Any that it didn't find in the gap (6) count as at its edge. That passed our mark. It gave no value for 2 more. The tests of the method as it's run here weren't blind: the calculation, and our rules for which values count, were refined after results on those cases had been seen, though nothing was fitted to them. Localised holes have come out over 1 eV too deep, which for Li in MgO is over 150% of the measured depth."}, "values": {"stable_charges": null, "transition_levels": null}}}, "agreement": "This defect has settled charges or levels only in r²SCAN, so no other functional confirms them.", "formation_energy_from_the_elements_in_mid_gap": {"about": "The guest comes from its element at 0 K, and any atom that it replaces returns to its own, so no compound limits their chemical potentials. The Fermi level is in the middle of HSE06's gap, and each method has its own lowest charge there. The elements have r²SCAN's structures and magnetic orders in each method, but for weak moments and moves worth under 0.05 eV, and any change that r²SCAN found in a larger supercell is added in each. Unless it's noted otherwise, the r²SCAN and rev-vdW-DF2 values are VASP's, shifted by our DFT code's difference from it on single points in r²SCAN. The HSE06 value comes from the same code and supercells as its levels, with no dispersion forces. The rev-vdW-DF2 value comes from single points in VASP on r²SCAN's structures and spins, at each charge within 0.5 eV of the lowest in r²SCAN. HSE06's and rev-vdW-DF2's formation energies haven't been checked against measurements.", "r²SCAN": {"program": "VASP, shifted towards our DFT code", "charge": 0, "energy_eV": 9.35}, "HSE06": {"no_value": "It isn't settled in this method."}, "rev-vdW-DF2": {"program": "VASP, shifted towards our DFT code", "charge": 0, "energy_eV": 8.98}, "agreement": {"on_the_sign": "they agree", "spread_eV": 0.37, "spread_as_percent_of_the_mean_size": 4}}, "explaining_quantities": {"about": "These are for the first supercell, and the charges that came out stable, except those whose energy is only an estimate. Each functional relaxes from the last one's structure, and stops once it's predicted to gain under 8 meV more (16 in r²SCAN, after its first step), so distances may be a few hundredths of an Å off its own minimum, or still the last one's. One k-point can split bonds that should be equal, by as much as 6% for a soft centre in a narrow gap, and so a splitting of that size doesn't show a real distortion. A guest's move off its site may be false too. Orbitals are Kohn–Sham ones at the supercell's one k-point, which misses the band edges, and count from that functional's own valence-band top with no correction for the cell's charge, so they aren't transition levels. The nearest atoms needn't all be bonded.", "host_band_edges_on_r²SCAN's_structure_with_the_mean_potentials_aligned": {"r²SCAN": {"valence_band_top_eV": 0.0, "conduction_band_bottom_eV": 2.99}, "HSE06": {"valence_band_top_eV": -0.43, "conduction_band_bottom_eV": 3.45}}, "host_static_permittivity_in_r²SCAN_principal_values": [30.0, 177.4, 177.4], "r²SCAN": {"moments_and_shares": "within VASP's atomic spheres", "nearest_atoms_of_the_replaced_atom_Å": {"O": [2.02, 2.02, 2.02, 2.19, 2.19, 2.2]}, "by_charge": {"+5": {"is_settled": false, "nearest_atoms_Å": {"O": [1.92, 1.96, 1.97, 1.98, 2.01, 2.04]}, "guest_off_its_site_Å": 0.24, "largest_move_of_a_host_atom_Å": 0.71, "the_cell's_moment_μB": 1, "moment_on_the_guest_μB": 0.25, "highest_filled_orbital": {"eV": 0.17, "percent_on_the_guest": 19}, "lowest_empty_orbital": {"eV": 0.41, "percent_on_the_guest": 26}}, "+3": {"nearest_atoms_Å": {"O": [1.92, 1.93, 1.94, 1.98, 2.0, 2.01]}, "guest_off_its_site_Å": 0.23, "largest_move_of_a_host_atom_Å": 0.42, "the_cell's_moment_μB": 3, "moment_on_the_guest_μB": 0.64, "highest_filled_orbital": {"eV": 0.09, "percent_on_the_guest": 9}, "lowest_empty_orbital": {"eV": 0.35, "percent_on_the_guest": 28}}, "+2": {"nearest_atoms_Å": {"O": [1.92, 1.94, 1.96, 2.0, 2.01, 2.04]}, "guest_off_its_site_Å": 0.22, "largest_move_of_a_host_atom_Å": 0.38, "the_cell's_moment_μB": 2, "moment_on_the_guest_μB": 0.5, "highest_filled_orbital": {"eV": 0.15, "percent_on_the_guest": 28}, "lowest_empty_orbital": {"eV": 0.38, "percent_on_the_guest": 28}}, "+1": {"nearest_atoms_Å": {"O": [1.93, 1.93, 1.99, 2.02, 2.02, 2.04]}, "guest_off_its_site_Å": 0.22, "largest_move_of_a_host_atom_Å": 0.35, "percent_of_the_trapped_carrier_on_the_guest": 44}, "0": {"nearest_atoms_Å": {"O": [2.0, 2.0, 2.0, 2.04, 2.05, 2.05]}, "guest_off_its_site_Å": 0.23, "largest_move_of_a_host_atom_Å": 0.38, "the_cell's_moment_μB": 0, "highest_filled_orbital": {"eV": 0.26, "percent_on_the_guest": 33}, "lowest_empty_orbital": {"eV": 2.89, "percent_on_the_guest": 37}}, "-4": {"nearest_atoms_Å": {"O": [1.99, 2.01, 2.51, 2.94], "Pb": [2.67, 2.8]}, "guest_off_its_site_Å": 1.27, "largest_move_of_a_host_atom_Å": 0.94, "the_cell's_moment_μB": 0, "highest_filled_orbital": {"eV": 1.01, "percent_on_the_guest": 42}, "lowest_empty_orbital": {"eV": 3.1, "percent_on_the_guest": 1}}}}}, "structure": {"host": {"relaxed_in": "r²SCAN", "relaxed_by": "our DFT code", "cell": {"a": 5.734, "c": 14.243}, "sites": [["Pb", "3a", 0, 0, 0], ["Pb", "3a", 0, 0, 0.4975], ["Zr", "3a", 0, 0, 0.7297], ["Ti", "3a", 0, 0, 0.2297], ["O", "9b", 0.1667, 0.8333, 0.2936], ["O", "9b", 0.1768, 0.8232, 0.7988]], "starting_structure": "a calculated one from the Materials Project"}, "defect_in_r²SCAN": {"supercell_vectors_Å": [[5.734, -6.621, -4.748], [-2.867, 8.276, -4.748], [5.734, 6.621, 4.748]], "the_16_nearest_atoms_from_the_guest_by_charge_Å": {"+5, not settled": [["O", -1.19, -1.16, 0.97], ["O", 1.51, -0.5, 1.15], ["O", -1.44, 0.43, -1.27], ["O", -0.57, 1.57, 1.06], ["O", 1.27, 1.12, -1.09], ["O", 0.52, -1.54, -1.24], ["Pb", 0.12, 0.07, -3.18], ["Pb", -2.84, -1.44, -0.67], ["Pb", 0.12, 3.28, -0.74], ["Pb", 2.89, -1.57, -0.75], ["Pb", 2.8, 1.53, 1.54], ["Pb", 0.19, -3.16, 1.6], ["Pb", -2.77, 1.69, 1.78], ["Pb", 0.09, 0.05, 3.89], ["Ti", 0.01, -3.34, -2.16], ["O", -3.84, -0.24, 1.21]], "+3": [["O", -0.34, 1.58, 1.04], ["O", -1.23, -1.07, 1.03], ["O", 1.51, -0.55, 1.09], ["O", 0.35, -1.53, -1.21], ["O", -1.49, 0.5, -1.23], ["O", 1.27, 1.06, -1.15], ["Pb", -0.09, -0.03, -3.2], ["Pb", -2.85, -1.57, -0.7], ["Pb", 2.83, -1.65, -0.72], ["Pb", -0.05, 3.28, -0.74], ["Pb", 2.75, 1.55, 1.6], ["Pb", 0.01, -3.18, 1.61], ["Pb", -2.81, 1.67, 1.62], ["Ti", 2.87, 1.67, -2.17], ["Pb", -0.03, 0.01, 3.98], ["Ti", -0.02, -3.39, -2.19]], "+2": [["O", 1.44, -0.67, 1.09], ["O", -0.31, 1.59, 1.07], ["O", -1.31, -1.04, 1.02], ["O", -1.45, 0.61, -1.23], ["O", 0.25, -1.57, -1.23], ["O", 1.37, 1.02, -1.11], ["Pb", -0.15, -0.08, -3.23], ["Pb", -2.83, -1.58, -0.73], ["Pb", -0.07, 3.25, -0.72], ["Pb", 2.85, -1.64, -0.75], ["Pb", 0.03, -3.08, 1.6], ["Pb", -2.74, 1.64, 1.61], ["Pb", 2.83, 1.54, 1.6], ["Ti", 2.84, 1.64, -2.17], ["Pb", 0.01, 0.03, 3.98], ["Ti", 0.02, -3.36, -2.19]], "+1": [["O", -1.39, -0.81, 1.06], ["O", 1.41, -0.78, 1.06], ["O", 0.03, 1.64, 1.14], ["O", 1.41, 0.86, -1.17], ["O", -1.41, 0.85, -1.17], ["O", 0.03, -1.62, -1.25], ["Pb", 0.02, -0.23, -3.22], ["Pb", 0.01, 3.19, -0.69], ["Pb", -2.83, -1.62, -0.71], ["Pb", 2.79, -1.7, -0.74], ["Pb", 2.59, 1.49, 1.56], ["Pb", -2.7, 1.59, 1.61], ["Pb", -0.01, -3.17, 1.61], ["Ti", -2.86, 1.69, -2.17], ["Ti", 2.9, 1.62, -2.18], ["Pb", -0.04, 0.0, 3.98]], "0": [["O", 0.0, 1.64, 1.14], ["O", 1.43, -0.84, 1.12], ["O", -1.42, -0.85, 1.12], ["O", 0.0, -1.64, -1.22], ["O", -1.47, 0.82, -1.16], ["O", 1.46, 0.85, -1.16], ["Pb", -0.02, -0.25, -3.21], ["Pb", -0.01, 3.21, -0.67], ["Pb", -2.81, -1.56, -0.7], ["Pb", 2.81, -1.66, -0.71], ["Pb", -0.01, -2.95, 1.55], ["Pb", 2.57, 1.46, 1.56], ["Pb", -2.63, 1.54, 1.6], ["Ti", 2.87, 1.61, -2.16], ["Ti", -2.85, 1.69, -2.14], ["Pb", 0.0, 0.05, 4.01]], "-4": [["O", -1.99, 0.1, -0.14], ["O", 2.0, -0.17, -0.05], ["O", 0.57, 2.45, -0.03], ["Pb", 0.21, -2.65, 0.27], ["Pb", 0.38, 0.67, 2.69], ["O", 0.42, -1.22, -2.64], ["Ti", -2.56, -1.07, 1.27], ["Pb", -2.14, -0.8, -2.22], ["O", -1.08, 1.36, -2.67], ["O", -1.12, -2.05, 2.27], ["O", 1.79, -1.92, 2.22], ["O", 1.88, 1.35, -2.59], ["O", -2.35, -2.62, -0.1], ["Pb", -2.53, 2.48, 0.21], ["Pb", 2.97, 1.97, 0.22], ["Pb", 2.8, -0.9, -2.08]]}}}, "notes": {"on all the methods": ["Charges from +5 to −4 were calculated, in a supercell of 60 atoms whose images lie 10.0 Å apart. There, at one mean-value k-point, away from Γ, VASP relaxed 194 defect structures with PBEsol, and then, with r²SCAN, the best at each charge that the defect held. A relaxation stops, often at its first step in the second functional, once it is predicted to gain under 4 meV more in the first or 8 meV in the second (16 after its first step), and that gain is counted. One that runs out of steps may have up to 50 meV left. The size correction (after Kumagai and Oba) uses a static permittivity of 30 to 177 by axis. Of the structures in PBEsol, 112 began from random distortions, at charges of +5, +4, +3, +2, +1, 0, −1, −2, −3 and −4, and eight of these came to no usable end. Where PBEsol left other forms near the best there, the lowest few were relaxed in r²SCAN too. Last, ten in PBEsol began from the best structure of a nearby charge. That stage, with its finds carried to nearby charges, lowered the first supercell's own state by 0.10 eV at −4. Since the first supercell's size can decide between close structures, six more of them, at charges of +5, +3, +2 and −4, were relaxed in r²SCAN in a larger one too. No clearly lower state came of that.", "An electron that might trap itself beside it wasn't sought.", "Every value leaves out spin–orbit coupling, which in r²SCAN narrows the host's gap by 0.03 eV (1%). It is strong in the 5d shell of Pt, so any level or spin that involves that shell is less sure.", "The host was relaxed with its symmetry kept. On a coarser k-mesh that both codes took, VASP's gap with the supercell's PAW files differs from our DFT code's in HSE06 by −0.056 eV (−1.4%), and in DD-RSH-CAM by +0.013 eV (+0.3%). The conduction-band bottom is set by our DFT code's gap, so depths below it from VASP's cells would change by as much against VASP's own.", "DD-RSH-CAM's share of exact exchange comes from the electronic permittivity in r²SCAN, and wasn't made self-consistent. Fitted to the screening in the random-phase approximation on r²SCAN's bands, its inverse range is 1.40 Å⁻¹.", "The search can still miss a lower structure. In 91 settled defects of a random sample, twelve further random starting structures at each charge that they held lowered the least energy at some Fermi level by over 0.1 eV in 11, in r²SCAN's first supercell. The median of those falls was 0.4 eV (17% of the gap), and the largest 1.9 eV. Counting unstable charges too, 27 of 424 states fell by over 0.1 eV. This record's values include no such further random structures.", "At a charge of −4, the stage with random starts replaced the search's earlier state, for a gain of under 0.5 eV. That earlier state may not have gone on to any larger supercell or hybrid, where it could be the lower. ", "To scale any error here, 0.1 eV is 2.6% of this crystal's gap in HSE06. The tests and other runs of ours that the methods' notes cite mostly used earlier builds of the programs."], "on r²SCAN": ["Aligned by the mean electrostatic potential, HSE06's valence-band top lies 0.43 eV below r²SCAN's, and its conduction-band bottom 0.46 eV above r²SCAN's, whose gap is 2.99 eV with the supercell's settings. Unless it is said below, a deep level stays put while those edges move, so its depth changes by that edge's shift.", "With r²SCAN, VASP also relaxed the states that are stable or nearly so in a larger supercell, of 130 atoms whose images lie 12.8 Å apart, and corrected them likewise. That changed their energies by +1.26 eV at +5, +0.93 eV at +4, +0.48 eV at +3, +0.23 eV at +2, +0.08 eV at +1, +0.10 eV at +1 with the hole trapped, +0.07 eV at +1 with the hole trapped in another way, −0.05 eV at 0, −0.02 eV at −1, +0.10 eV at −2, −0.11 eV at −3 and −0.14 eV at −4. The results include those changes, while the structures and the relaxation that follows a capture are the first cell's. Any other charge takes the change of the nearest one that was repeated without a trapped carrier. Counting from the valence-band top, the first cell alone gave (+5/+1) at 0.66 eV; (+1/0) at 0.87 eV; (0/−4) at 2.27 eV. Not all of that is settled. A still larger cell might move (+5/+3), (+3/+2) and (+1/0) by up to as much again, either way.", "The level (+2/+1) isn't settled, since if the localised hole comes out too deep, it comes out too near the valence band. The crossing (+2/0) doesn't depend on that, and lies 0.57 eV above the valence-band top. At the level (+1/0) the hole is localised on a single Pt (one with 6 O neighbours). Its energy is taken from the orbital that it empties, in the distorted cell with that orbital filled, since r²SCAN would spread it out, and moves with the valence-band top from r²SCAN to HSE06. The level (0/−4) takes more than one electron at once (negative U), and there the charge −1 lies 0.38 eV higher, −2 lies 0.58 eV higher and −3 lies 0.27 eV higher.", "At a charge of 0, it has 6 O at 2.00 to 2.05 Å, where Zr had 6 O at 2.01 to 2.21 Å. At a charge of +2, with two unpaired electrons and 40% of the atoms' spin on one Pt and one O, it has 6 O at 1.92 to 2.04 Å, where Zr had 6 O at 2.01 to 2.21 Å. At a charge of +3, with three unpaired electrons and 33% of the atoms' spin on one Pt and one O, it has 6 O at 1.92 to 2.01 Å, where Zr had 6 O at 2.01 to 2.21 Å. At a charge of −4, it has 2 O at 2.00 Å, where Zr had 6 O at 2.01 to 2.21 Å (of which 4 O are now 2.51 to 3.47 Å away), and lies 1.3 Å off the site, and one O atom has moved 0.9 Å off its site. At a charge of +5, with one unpaired electron and 36% of the atoms' spin on one Pt and one O, it has 6 O at 1.92 to 2.04 Å, where Zr had 6 O at 2.01 to 2.21 Å, and 3 O atoms have moved 0.7 Å off their sites. At a charge of +1 the defect has the localised hole. 44% of its orbital is on one Pt, with 27% in all on two O nearby. The Pt's 6 bonds to O, of 2.00 to 2.05 Å, shorten by between 0.00 and 0.07 Å. Farther out, one Pb at 3.34 Å moves most, by 0.23 Å outwards.", "At a charge of −2 it or the atoms near it can rearrange, but the best such structure that was found misses being stable by 0.58 eV where it comes nearest: it has 4 O at 2.01 to 2.10 Å, where Zr had 6 O at 2.01 to 2.21 Å (of which 2 O are now 2.92 Å away), and lies 0.8 Å off the site, and one Pb atom has moved 0.8 Å towards the defect's site.", "These energies put the crystal 31 meV per atom above its competing phases of other formulas, so it is taken as level with them, which narrows the chemical potentials' range or fixes them.", "At a charge of −4 the defect can capture a hole from the valence-band top, which frees 1.97 eV. The atoms then move, by 13.6 amu^½ Å in mass-weighted distance, and give 0.80 eV to phonons, so the emission peaks at 1.17 eV. Of that relaxation, 0.25 eV is the correction for the cell's size, mostly for the ions' polarisation beyond it. The motion and its forces are only those within the cell. By the forces that set off that motion, the phonons' mean energy is 31 meV. That makes the band 0.37 eV wide at half its height in the cold, and 0.51 eV at 300 K. The two states' parabolas cross 0.43 eV up, which is the classical barrier to capture without light. Any error in HSE06's gap passes into these energies. This capture is at the level (−3/−4), 1.97 eV above the valence-band top and 1.91 eV below the conduction-band bottom. That isn't among the levels above, since the state at a charge of −3 misses being stable by 0.27 eV where it comes nearest. In that state, with one unpaired electron and 47% of the atoms' spin on one Pt, it has 3 O at 1.98 to 2.19 Å, where Zr had 6 O at 2.01 to 2.21 Å (of which 3 O are now 2.86 to 3.28 Å away), and lies 1.2 Å off the site. Stiff modes rule the phonons' mean energy, and far softer ones the atoms' motion, so that Huang–Rhys factor can't be trusted. This isn't the light of a transition within Pt's own d or f shells, which wasn't calculated. In our tests of an earlier version of this method in GaN, emission peaks were 0.15 to 0.9 eV too low, or 4 to 26% of its gap.", "At a charge of +5 at least one starting structure didn't settle, or moved atoms too far out for this cell, and is left out. Where Pt has a partly filled d or f shell, its levels are less sure, since r²SCAN misplaces such a shell. At a charge of +5 the correction for the cell's size is −1.0 eV. It takes the charge as a point, and hasn't been tested here at so high a charge, so what rests on that state is less sure than usual. The search stops at a charge of +5, though the defect may have more electrons to lose. So a level may be missing, and the formation energy too high where the Fermi level is low. Runs beyond it were made, but some didn't settle or moved atoms too far out for this cell.", "At a charge of +5, but for the move of the valence-band top to HSE06's, holes are bound hardly more deeply than in the perfect crystal, if at all, and may lie on the host. So that charge isn't counted. Whether a charge more positive than +3 is stable isn't known, since that turns on an energy that this method can't give.", "These numbers aren't settled, and are only for information. With the Fermi level at the valence-band top, the formation energy came out at −1.76 eV at a charge of +5 and −1.37 eV at +4. Counted from the valence-band top, the runs put the level (+5/+3) at 0.30 eV and the level (+2/+1) at 0.44 eV.", "O₂ is taken as no richer than at 1000 K and 1 bar, and all else is at 0 K. With the Fermi level less than 0.39 eV above the valence-band top, or less than 1.53 eV below the conduction-band bottom, its energy is below zero, so it would form until it had pushed the Fermi level back.", "The level (+3/+2) lies inside r²SCAN's own valence band, and would leave the gap if it moved with that edge to HSE06's. In GaN, two holes that spread as far over their neighbours as this one still came out about 0.2 eV too deep, or 6% of its gap, in the larger supercell. The charges +2 and +1 are stable by 0.14 eV at most, which is within this method's error, so they may not all be stable. In such a compound of Pb and Ti, HSE06's gap may be too wide as well as too narrow, and the levels' depths err with it. The edges' error also passes into the formation energies of charged states, and of those with a shallow or localised carrier.", "The chemical potentials rest on energies at 0 K in r²SCAN, by our DFT code, of the elements, the host and any competing phases, each relaxed within its symmetry and searched for lower magnetic states in small cells. Those phases were picked from lists of known and predicted crystals by earlier calculations and learned potentials' estimates, so one may have been missed. Unmeasured cells that seem to be only the host with a little of the guest weren't counted.", "Only the nearest neighbours are listed, so longer bonds may be left out."], "on HSE06": ["Our DFT code then relaxed the perfect cell and twelve of the defect's structures in HSE06, on the same lattice. The perfect cell's atoms moved by up to 0.04 Å, which gained 0.07 eV, and the defect's structures were given the same moves beforehand. The valence-band top and the gap of 3.92 eV are HSE06's by our DFT code for the crystal's own cell, whose atoms were relaxed likewise, but on a k-mesh and with its symmetry kept. That widened the gap by 0.04 eV.", "At each structure's end our DFT code searched for a lower electronic state, with the net spin free. The atoms were held in that search, so it can miss a state that is lower only once they have moved. For the states that count it found none more than 0.03 eV lower.", "With r²SCAN, VASP also relaxed the states that are stable or nearly so in a larger supercell, of 130 atoms whose images lie 12.8 Å apart, and corrected them likewise. That changed their energies by +1.26 eV at +5, +0.93 eV at +4, +0.48 eV at +3, +0.23 eV at +2, +0.07 eV at +1, −0.05 eV at 0, −0.02 eV at −1, +0.10 eV at −2, −0.11 eV at −3 and −0.14 eV at −4. HSE06 wasn't run in that cell, and its energies at those charges are given the same changes. A still larger cell might move a level by up to as much again, either way. Any other charge takes the change of the nearest one that was repeated without a trapped carrier. Where its own hole is spread and not trapped, that state takes the change of the one without it.", "Its levels in HSE06 aren't settled, since not every run finished soundly.", "Counting from the valence-band top, the study from r²SCAN's energies, in HSE06's gap of 3.88 eV on r²SCAN's structure, has (+5/+3) at 0.30 eV; (+3/+2) at 0.43 eV; (+2/+1) unsettled at 0.44 eV; (+1/0) at 0.71 eV; (0/−4) at 2.25 eV. That study's energy at a charge of +1 isn't plain r²SCAN's, whose self-interaction tends to spread a carrier. The trapped hole's energy is taken from its orbital, as calculated in the same structure without that carrier. Not all of that study's levels are settled.", "These further numbers aren't settled. States at a charge of +5 and +4 aren't counted, since in the hybrid even the atoms far from the defect moved a long way. If they are counted, then by HSE06's own states, at +5, +4, +3, +2, +1, 0, −1, −2, −3 and −4, (+5/+1) lies 0.33 eV above the valence-band top, (+1/0) lies 0.38 eV above the valence-band top, (0/−4) lies 1.68 eV below the conduction-band bottom and the uncounted state at a charge of +4 misses being stable by 0.04 eV."], "on DD-RSH-CAM": ["Our DFT code then relaxed the perfect cell and twelve of the defect's structures in DD-RSH-CAM, on the same lattice. The perfect cell's atoms moved by up to 0.06 Å, which gained 0.17 eV, and the defect's structures were given the same moves beforehand. The valence-band top and the gap of 4.42 eV are DD-RSH-CAM's by our DFT code for the crystal's own cell, whose atoms were relaxed likewise, but on a k-mesh and with its symmetry kept. That widened the gap by 0.05 eV. DD-RSH-CAM's share of exact exchange falls from 100% at short range to 16% at long range, which is the inverse of the crystal's electronic permittivity, and is half way between at 0.3 Å. Where a band edge is made of d levels whose shell isn't full, DD-RSH-CAM's gap can be far too wide: by 1 to 3 eV in the monoxides from MnO to NiO (Liu et al., 2020, J. Phys.: Condens. Matter 32, 015502). In our tests it is 0.7 eV too wide in TiO₂, whose shell is empty, and in LiCoO₂, whose cobalt has no moment, it is 6.5 eV where HSE06 gives 4.2.", "At each structure's end our DFT code searched for a lower electronic state, with the net spin free. The atoms were held in that search, so it can miss a state that is lower only once they have moved. For the states that count it found none more than 0.03 eV lower.", "With r²SCAN, VASP also relaxed the states that are stable or nearly so in a larger supercell, of 130 atoms whose images lie 12.8 Å apart, and corrected them likewise. That changed their energies by +1.26 eV at +5, +0.93 eV at +4, +0.48 eV at +3, +0.23 eV at +2, +0.07 eV at +1, −0.05 eV at 0, −0.02 eV at −1, +0.10 eV at −2, −0.11 eV at −3 and −0.14 eV at −4. DD-RSH-CAM wasn't run in that cell, and its energies at those charges are given the same changes. A still larger cell might move a level by up to as much again, either way. Any other charge takes the change of the nearest one that was repeated without a trapped carrier. Where its own hole is spread and not trapped, that state takes the change of the one without it.", "Its levels in DD-RSH-CAM aren't settled, since not every run finished soundly.", "Counting from the valence-band top, the study from r²SCAN's energies, in HSE06's gap of 3.9 eV, has (+5/+3) at 0.30 eV; (+3/+2) at 0.43 eV; (+2/+1) unsettled at 0.44 eV; (+1/0) at 0.71 eV; (0/−4) at 2.25 eV. That puts (+5/+3) 3.58 eV, (+3/+2) 3.45 eV, (+1/0) 3.17 eV and (0/−4) 1.63 eV below HSE06's conduction-band bottom. That study's energy at a charge of +1 isn't plain r²SCAN's, whose self-interaction tends to spread a carrier. The trapped hole's energy is taken from its orbital, as calculated in the same structure without that carrier. Not all of that study's levels are settled.", "These further numbers aren't settled. A state at a charge of +4 isn't counted, since in the hybrid even the atoms far from the defect moved a long way. If it is counted, then by DD-RSH-CAM's own states, at +5, +4, +3, +2, +1, 0, −1, −2, −3 and −4, (+5/+4) lies 0.07 eV above the valence-band top, (+4/+1) lies 0.50 eV above the valence-band top, (+1/0) lies 0.63 eV above the valence-band top and (0/−4) lies 2.01 eV below the conduction-band bottom."]}, "run_times": ["HSE06 single point, with a search for lower states, in our DFT code (60 atoms): 232 s on 8 vCPUs (AMD EPYC).", "HSE06 relaxation, with a search for lower states, in our DFT code, 13 runs (60 atoms): 218 to 3,511 s each on 8 vCPUs (AMD EPYC, Intel Xeon).", "HSE06 band edges of the host in our DFT code (10 atoms): 26 s on 16 vCPUs (AMD EPYC).", "HSE06 relaxation of the host's own cell in our DFT code (10 atoms): 149 s on 8 vCPUs (Intel Xeon).", "HSE06 band edges of the host in our DFT code (10 atoms): 80 s on 8 vCPUs (Intel Xeon).", "DD-RSH-CAM single point, with a search for lower states, in our DFT code (60 atoms): 562 s on 8 vCPUs (AMD EPYC).", "DD-RSH-CAM relaxation, with a search for lower states, in our DFT code, 13 runs (60 atoms): 348 to 13,236 s each on 8 vCPUs (AMD EPYC, Intel Xeon).", "DD-RSH-CAM band edges of the host in our DFT code (10 atoms): 46 s on 16 vCPUs (AMD EPYC).", "DD-RSH-CAM relaxation of the host's own cell in our DFT code (10 atoms): 126 s on 8 vCPUs (AMD EPYC).", "DD-RSH-CAM band edges of the host in our DFT code (10 atoms): 94 s on 8 vCPUs (AMD EPYC).", "r²SCAN single point, with a search for lower states, in our DFT code, 7 runs (60 atoms): 49 to 237 s each on 8 vCPUs (AMD EPYC, Intel Xeon).", "r²SCAN single point of a reference in our DFT code, 2 runs (1 to 2 atoms): 3 to 8 s each on 8 vCPUs (AMD EPYC).", "G₀W₀ of the host in our DFT code (10 atoms): 34 s on 16 vCPUs (Intel Xeon).", "G₀W₀ of a doped supercell in our DFT code, 3 runs (60 atoms): 45 to 109 s each on 16 vCPUs (AMD EPYC, Intel Xeon)."]}